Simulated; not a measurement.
{"formula": "Cs2Li2HfTe4", "space_group": "C222", "property": "electric field gradients and quadrupole couplings", "method": {"name": "r²SCAN+rVV10", "program": "dft", "known_error": "In our tests on 74 crystals, 83 quadrupole couplings of various elements lay typically 10% from the measured ones, and within 25% four times in five, though small ones can be far off."}, "notes": ["The gradients are for atoms at rest. Vzz is the tensor's principal value of largest size. A coupling is the size of eQVzz/h, for the isotope's tabulated quadrupole moment Q (Stone, IAEA, INDC(NDS)-0833, 2021). A site's number counts its element's sites in the structure's order.", "Spin–orbit coupling is left out, which can move the gradients at and beside Hf and Te. In our tests it moved some heavy elements' by next to nothing, and Bi's in Bi₂Se₃ by over half.", "The remaining notes are on the crystal's structure and ground state.", "The gap in r²SCAN+rVV10 is typically 20 to 30% too narrow, by our tests."], "caution": "Some of these results are doubtful; see the notes after them.", "values": {"sites": {"Cs": {"Vzz_1e21_V_per_m2": -2.97, "asymmetry": 0.7, "isotope": "133Cs", "quadrupole_coupling_size_MHz": 0.246, "highest_NQR_line_MHz": 0.05}, "Li1": {"Vzz_1e21_V_per_m2": 0.045, "asymmetry": 0.83, "Vzz_axis": "along b", "isotope": "7Li", "quadrupole_coupling_size_MHz": 0.043, "highest_NQR_line_MHz": 0.024}, "Li2": {"Vzz_1e21_V_per_m2": 0.047, "asymmetry": 0.81, "Vzz_axis": "along b", "isotope": "7Li", "quadrupole_coupling_size_MHz": 0.046, "highest_NQR_line_MHz": 0.025}, "Hf": {"Vzz_1e21_V_per_m2": 1.6, "asymmetry": 0.16, "isotope": "177Hf", "quadrupole_coupling_size_MHz": 130, "highest_NQR_line_MHz": 27.9}, "Te": {"Vzz_1e21_V_per_m2": 4.68, "asymmetry": 0.53}}}, "structure": {"cell": {"a": 6.691, "b": 14.923, "c": 6.681}, "sites": [["Cs", "4k", 0.25, 0.25, 0.2625], ["Li", "2a", 0, 0, 0], ["Li", "2c", 0.5, 0, 0.5], ["Hf", "2b", 0, 0.5, 0], ["Te", "8l", 0.2387, 0.3983, 0.7627]], "relaxed_in": "r²SCAN+rVV10", "starting_structure": "a calculated one, made by putting other elements into a structure from the Materials Project or the Crystallography Open Database and relaxing it with the learned potential PET-OMat"}, "ground_state": {"method": "r²SCAN+rVV10", "program": "dft", "energy_above_hull_meV_per_atom": 0, "magnetic_order": "none"}, "notes_on_the_results": {"notes": ["Where the asymmetry is near 1, Vzz's sign and axis say little."]}, "run_times": {"this_property": ["r²SCAN+rVV10 single point with electric field gradients (9 atoms, 128 k-points): 45 s on 4 vCPUs (Intel Xeon)."]}}